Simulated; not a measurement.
{"formula": "ScMnZn17", "space_group": "R3m", "property": "magnetic ground state among collinear orders", "method": {"name": "r²SCAN", "program": "dft", "known_error": "On metals of V to Ni other than oxides and halides in our tests, it told rightly whether a magnet has a net moment or is an antiferromagnet in 82 of 96, made strong magnets' net moments 14% too large on average, and gave moments to 13 of 22 that have no magnetic order. Its competing phases and elements may have used any of our builds. Put on one zero, their energies agreed within 0.13 meV per atom in nine of ten, but about one magnetic run in fifty ended in another state."}, "notes": ["The moments are spins alone, and a site's is that within a sphere whose radius is about 0.4 of its atom's shortest bond.", "Moments that are too large can reverse the polarisation's sign, as they do in iron.", "In our tests r²SCAN made most magnetic metals' net moments too large, a few by over half. A weak moment can be several times too large, and even a large one may not be real."], "caution": "Some of these results are doubtful; see the notes after them.", "values": {"magnetic_order": "ferromagnetic", "kind_of_order_is_decided_in_this_method": true, "net_moment_μB_per_formula_unit": 4.01, "magnetisation_T": 0.17, "site_moments_μB": {"Sc": 0.05, "Mn": 4.23}, "spin_polarisation_at_fermi_level_percent": -8, "list_of_orders": [{"order": "parallel spins", "energy_meV_per_magnetic_atom": 0}, {"order": "spins opposed in 1/6 of the Mn–Mn pairs at 6.62 Å", "energy_meV_per_magnetic_atom": 16.9}, {"order": "spins opposed in 1/3 of the Mn–Mn pairs at 6.62 Å", "energy_meV_per_magnetic_atom": 26}, {"order": "spins opposed in 2/3 of the Mn–Mn pairs at 6.62 Å", "energy_meV_per_magnetic_atom": 39}, {"order": "spins opposed in all of the Mn–Mn pairs at 6.62 Å", "energy_meV_per_magnetic_atom": 56}]}, "structure": {"cell": {"a": 8.698, "c": 12.946}, "sites": [["Sc", "3a", 0, 0, -0.0008], ["Mn", "3a", 0, 0, 0.2867], ["Zn", "3a", 0, 0, 0.5612], ["Zn", "3a", 0, 0, 0.7636], ["Zn", "9b", 0.1622, 0.8378, 0.1503], ["Zn", "9b", 0.1695, 0.8305, 0.5006], ["Zn", "9b", 0.171, 0.829, 0.8409], ["Zn", "18c", 0.0271, 0.3548, 0.3305]], "relaxed_in": "r²SCAN", "starting_structure": "a calculated one from the Alexandria database"}, "ground_state": {"method": "r²SCAN", "program": "dft", "energy_above_hull_meV_per_atom": 42}, "notes_on_the_results": {"notes": ["By their coarse meshes of k-points, the list's energies can be several meV off.", "The polarisation is averaged over about 0.1 eV, and is negative since it favours the minority spin.", "This is the lowest state found from five collinear starts. The list's distances and energies, per Mn, are from rougher runs with fewer k-points, on the structure relaxed from parallel spins. With the two compared states relaxed and with the full k-points, the best other state of short period (spins opposed in 1/3 of the pairs at 6.62 Å) lies 26 meV per Mn higher. An order that turns over less often, as with two layers up and two down, or unevenly, as with one spin in four, lies closer to parallel spins, at +14.0 meV per Mn with the full k-points, but isn't counted as the best other state."]}}